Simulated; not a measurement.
{"formula": "La2WO6", "space_group": "Pmn2_1", "property": "phonon spectrum", "method": {"name": "harmonic phonons by finite displacements in r²SCAN", "program": "The DFT code for the forces and phonopy 4.13 for the interpolation, with our own scripts for the force constants and sums", "known_error": "In our tests of r²SCAN on insulators without moments, the highest optical frequency at Γ, without any longitudinal shift, was typically 1.3% from the measured one (91 crystals) and the entropy at 298 K 1.2% (62), with nine in ten within about 6 and 4%, but one soft polar mode was 30% too low."}, "notes": ["The force constants are from frozen waves at 8 distinct wavevectors, on a superlattice that is at least 11 Å across.", "The LO–TO splitting is from Born charges and ε∞ found by perturbation theory with r²SCAN.", "The optical frequencies at Γ are without the shift of the longitudinal modes.", "The sums over the modes are given whether or not the crystal survives to each temperature, and leave out anharmonicity and thermal expansion.", "An instability between the calculated wavevectors could be missed, as could a weak one to a uniform strain.", "The Debye temperature is that of a Debye spectrum with the same mean frequency, and can lie far from the usual one, which rests on the sound waves.", "The dispersion's lines are in the reciprocal axes of the conventional cell, and run from Γ up to the wave that doubles the primitive cell. A point with * is interpolated, which is least sure for the lowest branches, and can make a real mode imaginary. At ζ = 0 the longitudinal modes have their shift for that direction. Only the lowest and the highest modes are listed, and … stands for the rest.", "Wavevectors q are in the reciprocal axes of the conventional cell.", "The values leave out spin–orbit coupling.", "The remaining notes are on the crystal's structure and ground state.", "A real form can lie above another if it is made at high pressure or temperature. DFT can also misrank two forms, as r²SCAN puts rutile above anatase, and hcp Co above bcc.", "In a wide-gap oxide of Ti, V, Nb, Ta, Mo or W, the gap in r²SCAN is typically 0 to 15% below the measured edge of absorption, by our tests."], "values": {"has_imaginary_modes": false, "highest_frequency_cm-1": 915, "optical_frequencies_at_gamma_cm-1": [42, 47, 48, 54, 56, 60, 65, 73, 80, 81, 87, 89, 89, 91, 95, 95, 96, 98, 102, 103, 106, 107, 111, 111, 115, 120, 120, 123, 123, 124, 127, 128, 130, 132, 134, 135, 135, 139, 141, 147, 148, 153, 157, 160, 160, 163, 165, 168, 171, 171, 174, 178, 180, 180, 191, 193, 193, 195, 197, 200, 210, 210, 212, 217, 219, 222, 226, 232, 234, 240, 244, 248, 248, 253, 258, 259, 266, 268, 273, 275, 278, 284, 289, 292, 303, 311, 311, 311, 313, 327, 328, 330, 334, 338, 348, 355, 372, 373, 374, 383, 390, 391, 392, 394, 408, 421, 423, 426, 430, 437, 443, 446, 446, 448, 451, 456, 474, 485, 487, 488, 492, 498, 500, 514, 526, 526, 533, 541, 543, 549, 552, 552, 557, 563, 567, 580, 584, 585, 598, 604, 611, 616, 619, 642, 643, 667, 674, 690, 692, 705, 716, 750, 750, 810, 812, 813, 814, 887, 887], "highest_longitudinal_frequency_at_gamma_cm-1": 913, "frequencies_at_zone_boundary_cm-1": {"q = (1/2, 0, 1/2)": [22, 22, 70, 70, 70, 70, 74, 74, 76, 76, 78, 78, 84, 84, 89, 89, 97, 97, 98, 98, 102, 102, 106, 106, 114, 114, 116, 116, 117, 117, 122, 122, 123, 123, 128, 128, 131, 131, 138, 138, 144, 144, 146, 146, 153, 153, 163, 163, 166, 166, 172, 172, 178, 178, 179, 179, 184, 184, 192, 192, 204, 204, 215, 215, 222, 222, 227, 227, 246, 246, 247, 247, 254, 254, 257, 257, 272, 272, 275, 275, 285, 285, 292, 292, 301, 301, 304, 304, 314, 314, 322, 322, 336, 336, 340, 340, 360, 360, 368, 368, 375, 375, 387, 387, 393, 393, 396, 396, 411, 411, 434, 434, 441, 441, 446, 446, 455, 455, 464, 464, 473, 473, 486, 486, 513, 513, 531, 531, 534, 534, 539, 539, 543, 543, 547, 547, 565, 565, 585, 585, 599, 599, 618, 618, 630, 630, 651, 651, 672, 672, 690, 690, 711, 711, 749, 749, 811, 811, 813, 813, 883, 883], "q = (0, 0, 1/2)": [23, 23, 69, 69, 71, 71, 74, 74, 78, 78, 78, 78, 83, 83, 88, 88, 93, 93, 100, 100, 104, 104, 107, 107, 110, 110, 117, 117, 117, 117, 123, 123, 125, 125, 128, 128, 133, 133, 139, 139, 141, 141, 146, 146, 153, 153, 163, 163, 167, 167, 171, 171, 177, 177, 179, 179, 184, 184, 193, 193, 204, 204, 215, 215, 222, 222, 227, 227, 243, 243, 248, 248, 253, 253, 266, 266, 267, 267, 277, 277, 281, 281, 294, 294, 297, 297, 306, 306, 315, 315, 320, 320, 337, 337, 340, 340, 361, 361, 369, 369, 371, 371, 390, 390, 392, 392, 396, 396, 411, 411, 434, 434, 439, 439, 447, 447, 454, 454, 465, 465, 472, 472, 487, 487, 513, 513, 532, 532, 533, 533, 541, 541, 541, 541, 549, 549, 564, 564, 585, 585, 600, 600, 616, 616, 630, 630, 650, 650, 673, 673, 690, 690, 710, 710, 749, 749, 811, 811, 813, 813, 883, 883], "q = (1/2, 0, 0)": [25, 25, 29, 29, 49, 49, 52, 52, 66, 66, 74, 74, 78, 78, 84, 84, 94, 94, 97, 97, 101, 101, 109, 109, 110, 110, 114, 114, 118, 118, 122, 122, 123, 123, 130, 130, 134, 134, 137, 137, 143, 143, 150, 150, 157, 157, 162, 162, 166, 166, 170, 170, 174, 174, 178, 178, 187, 187, 193, 193, 197, 197, 205, 205, 213, 213, 221, 221, 224, 224, 233, 233, 243, 243, 248, 248, 254, 254, 265, 265, 272, 272, 277, 277, 287, 287, 302, 302, 310, 310, 313, 313, 330, 330, 331, 331, 354, 354, 360, 360, 378, 378, 392, 392, 398, 398, 407, 407, 426, 426, 430, 430, 441, 441, 448, 448, 453, 453, 478, 478, 486, 486, 489, 489, 499, 499, 525, 525, 526, 526, 543, 543, 549, 549, 563, 563, 565, 565, 582, 582, 600, 600, 607, 607, 626, 626, 657, 657, 683, 683, 700, 700, 718, 718, 750, 750, 812, 812, 814, 814, 887, 887], "q = (0, 1/2, 0)": [33, 36, 39, 54, 57, 59, 63, 63, 65, 69, 71, 76, 77, 78, 86, 87, 90, 90, 95, 98, 99, 103, 106, 107, 112, 114, 115, 116, 118, 120, 121, 121, 124, 128, 131, 132, 132, 136, 139, 140, 141, 144, 145, 146, 146, 148, 148, 153, 160, 164, 166, 180, 181, 181, 184, 186, 188, 189, 190, 192, 196, 197, 199, 206, 209, 213, 213, 213, 223, 224, 230, 238, 238, 243, 246, 249, 251, 263, 263, 263, 264, 275, 275, 277, 283, 290, 294, 300, 313, 313, 314, 317, 332, 334, 334, 342, 346, 353, 361, 362, 371, 380, 385, 391, 399, 407, 409, 415, 417, 423, 430, 431, 438, 441, 450, 454, 454, 456, 471, 481, 487, 490, 492, 503, 504, 505, 511, 529, 535, 538, 541, 544, 547, 547, 556, 557, 562, 563, 583, 586, 589, 591, 610, 614, 617, 620, 638, 642, 651, 661, 700, 704, 709, 712, 758, 761, 810, 812, 814, 818, 904, 915], "q = (1/2, 1/2, 1/2)": [34, 34, 66, 66, 69, 69, 73, 73, 74, 74, 80, 80, 82, 82, 83, 83, 90, 90, 93, 93, 98, 98, 104, 104, 108, 108, 111, 111, 116, 116, 124, 124, 129, 129, 135, 135, 139, 139, 142, 142, 148, 148, 158, 158, 158, 158, 164, 164, 166, 166, 172, 172, 174, 174, 183, 183, 190, 190, 192, 192, 204, 204, 212, 212, 220, 220, 227, 227, 243, 243, 248, 248, 252, 252, 256, 256, 271, 271, 278, 278, 282, 282, 287, 287, 298, 298, 305, 305, 315, 315, 326, 326, 342, 342, 349, 349, 350, 350, 360, 360, 372, 372, 382, 382, 394, 394, 404, 404, 410, 410, 429, 429, 434, 434, 443, 443, 456, 456, 469, 469, 473, 473, 489, 489, 516, 516, 532, 532, 534, 534, 541, 541, 544, 544, 547, 547, 566, 566, 585, 585, 595, 595, 616, 616, 632, 632, 647, 647, 664, 664, 691, 691, 710, 710, 749, 749, 811, 811, 813, 813, 891, 891], "q = (0, 1/2, 1/2)": [35, 35, 65, 65, 67, 67, 74, 74, 75, 75, 81, 81, 81, 81, 87, 87, 88, 88, 94, 94, 95, 95, 102, 102, 106, 106, 109, 109, 119, 119, 124, 124, 128, 128, 137, 137, 138, 138, 144, 144, 147, 147, 158, 158, 160, 160, 163, 163, 166, 166, 172, 172, 177, 177, 180, 180, 191, 191, 192, 192, 203, 203, 211, 211, 220, 220, 228, 228, 243, 243, 244, 244, 252, 252, 265, 265, 268, 268, 278, 278, 281, 281, 286, 286, 298, 298, 304, 304, 319, 319, 323, 323, 342, 342, 349, 349, 353, 353, 356, 356, 371, 371, 390, 390, 391, 391, 402, 402, 410, 410, 428, 428, 435, 435, 444, 444, 454, 454, 470, 470, 472, 472, 490, 490, 516, 516, 532, 532, 533, 533, 542, 542, 542, 542, 550, 550, 566, 566, 584, 584, 596, 596, 616, 616, 632, 632, 647, 647, 665, 665, 691, 691, 710, 710, 749, 749, 811, 811, 813, 813, 891, 891], "q = (1/2, 1/2, 0)": [44, 44, 45, 45, 54, 54, 60, 60, 69, 69, 75, 75, 77, 77, 85, 85, 91, 91, 98, 98, 102, 102, 107, 107, 112, 112, 115, 115, 118, 118, 121, 121, 126, 126, 128, 128, 135, 135, 138, 138, 143, 143, 144, 144, 150, 150, 151, 151, 166, 166, 170, 170, 184, 184, 185, 185, 187, 187, 194, 194, 197, 197, 201, 201, 208, 208, 215, 215, 226, 226, 232, 232, 240, 240, 248, 248, 256, 256, 263, 263, 272, 272, 276, 276, 286, 286, 297, 297, 313, 313, 315, 315, 335, 335, 340, 340, 344, 344, 367, 367, 373, 373, 389, 389, 403, 403, 408, 408, 420, 420, 432, 432, 439, 439, 453, 453, 464, 464, 470, 470, 490, 490, 491, 491, 504, 504, 518, 518, 536, 536, 545, 545, 546, 546, 561, 561, 565, 565, 576, 576, 598, 598, 608, 608, 624, 624, 645, 645, 651, 651, 702, 702, 711, 711, 759, 759, 811, 811, 816, 816, 909, 909]}, "dispersion_cm-1": {"(ζ, 0, 0)": {"ζ = 0": [0, 0, 0, 42, 47, 49, 54, 56, 60, 65, 73, 80, 82, 87, 89, 89, 91, "…", 813, 813, 814, 887, 887], "ζ = 1/4*": [12, 15, 27, 36, 42, 48, 49, 63, 64, 67, 71, 79, 79, 80, 86, "…", 812, 813, 814, 887, 887], "ζ = 1/2": [25, 25, 29, 29, 49, 49, 52, 52, 66, 66, 74, 74, 78, 78, 84, 84, 94, 94, 97, 97, 101, 101, 109, 109, 110, 110, 114, 114, 118, 118, "…", 718, 718, 750, 750, 812, 812, 814, 814, 887, 887]}, "(0, ζ, 0)": {"ζ = 0": [0, 0, 0, 42, 47, 48, 54, 56, 60, 65, 73, 80, 81, 88, 89, 89, 91, "…", 812, 813, 817, 887, 913], "ζ = 1/4*": [22, 22, 44, 47, 51, 53, 58, 59, 62, 63, 71, 77, 79, 83, 86, "…", 813, 813, 818, 897, 914], "ζ = 1/2": [33, 36, 39, 54, 57, 59, 63, 63, 65, 69, 71, 76, 77, 78, 86, "…", 812, 814, 818, 904, 915]}, "(0, 0, ζ)": {"ζ = 0": [0, 0, 0, 44, 47, 48, 54, 56, 61, 65, 73, 80, 81, 87, 89, 89, 91, "…", 812, 813, 814, 887, 888], "ζ = 1/4*": [29, 37, 41, 54, 57, 61, 65, 66, 68, 74, 82, 83, 83, 88, 88, "…", 812, 813, 814, 885, 885], "ζ = 1/2": [23, 23, 69, 69, 71, 71, 74, 74, 78, 78, 78, 78, 83, 83, 88, 88, 93, 93, 100, 100, 104, 104, 107, 107, 110, 110, 117, 117, 117, 117, 123, 123, "…", 710, 710, 749, 749, 811, 811, 813, 813, 883, 883]}}, "density_of_states": {"bin_width_cm-1": 50, "percent_of_modes": [2, 11, 14, 11, 8, 9, 6, 6, 6, 5, 6, 4, 4, 2, 2, 1, 2, 1, 0]}, "mean_frequency_cm-1": 327, "mean_frequency_by_element_cm-1": {"La": 134, "W": 191, "O": 415}, "debye_temperature_of_the_mean_frequency_K": 628, "widest_gap_cm-1": 65, "branch_groups": [{"branches": 156, "range_cm-1": [0, 763], "kinetic_energy_percent": {"O": 65, "La": 23, "W": 11}}, {"branches": 4, "range_cm-1": [810, 818], "kinetic_energy_percent": {"O": 99}}, {"branches": 2, "range_cm-1": [883, 915], "kinetic_energy_percent": {"O": 96}}], "zero_point_energy_meV_per_atom": 60.9, "vibrational_free_energy_meV_per_atom": {"50 K": 61, "100 K": 58, "200 K": 46, "298 K": 27, "600 K": -71, "1000 K": -256}, "vibrational_entropy_J_per_K_mol_atoms": {"50 K": 2.2, "100 K": 6.8, "200 K": 15.7, "298 K": 22.9, "600 K": 38.1, "1000 K": 50.3}, "isochoric_heat_capacity_J_per_K_mol_atoms": {"50 K": 4.2, "100 K": 9.5, "200 K": 16.2, "298 K": 19.7, "600 K": 23.3, "1000 K": 24.3}, "isochoric_specific_heat_at_298_K_J_per_g_K": 0.318, "mean_on_site_force_constant_N_per_m": {"La": 188, "W": 666, "O": 199}, "rms_displacement_along_one_axis_at_298_K_Å": {"La": 0.08, "W": 0.067, "O": 0.1}, "rms_displacement_along_one_axis_at_0_K_Å": {"La": 0.034, "W": 0.028, "O": 0.06}, "rms_displacement_by_axis_at_298_K_Å": {"La": {"a": 0.074, "b": 0.085, "c": 0.08}, "W": {"a": 0.066, "b": 0.072, "c": 0.064}, "O": {"a": 0.099, "b": 0.1, "c": 0.103}}}, "measured": ["Measured on La2WO6 (phase not stated): standard entropy 192 J/(mol K).", "Measured on La2WO6 (phase not stated): standard entropy 192 J/(mol K), or 21.3 J/(K·mol of atoms)."], "structure": {"cell": {"a": 16.578, "b": 8.89, "c": 5.529}, "sites": [["La", "2a", 0, 0.0371, 0], ["La", "2a", 0, 0.7106, 0.4158], ["La", "4b", 0.1598, 0.0059, 0.5065], ["La", "4b", 0.1811, 0.3411, 0.0371], ["W", "2a", 0, 0.2492, 0.5205], ["W", "4b", 0.1682, 0.7299, 0.989], ["O", "2a", 0, 0.0077, 0.5414], ["O", "2a", 0, 0.4482, 0.5373], ["O", "4b", 0.0794, 0.2117, 0.2743], ["O", "4b", 0.0837, 0.2139, 0.7565], ["O", "4b", 0.0957, 0.874, 0.17], ["O", "4b", 0.0996, 0.7709, 0.7283], ["O", "4b", 0.1108, 0.5828, 0.1494], ["O", "4b", 0.2296, 0.572, 0.8593], ["O", "4b", 0.2416, 0.798, 0.231], ["O", "4b", 0.2449, 0.8608, 0.7701]], "relaxed_in": "r²SCAN", "starting_structure": "a measured one from the Crystallography Open Database"}, "ground_state": {"method": "r²SCAN", "program": "dft", "energy_above_hull_meV_per_atom": 7, "magnetic_order": "none"}, "notes_on_the_results": {"notes": ["The zone's boundary is listed only where a wave doubles the cell. The softest mode there has 61% of its kinetic energy on La, 21% on O and 18% on W. La moves furthest.", "The remaining notes are on the crystal's structure and ground state.", "The crystal lies 7 meV per atom above another structure of this formula, one from the Materials Project in space group P2_12_12_1."]}, "run_times": {"this_property": ["r²SCAN single point, 383 runs: from 36 s (54 atoms, 32 k-points) to 4.7 min (108 atoms, 16 k-points) on 16 vCPUs, summing to 12 h.", "r²SCAN DFPT permittivity and Born charges with their ground state (54 atoms, 12 k-points, further k-points of its own for the field's response): 2.1 min on 16 vCPUs (AMD EPYC).", "phonopy, phonon spectrum and thermal properties from given force constants (54 atoms): 14 s on 4 vCPUs (AMD EPYC).", "phonopy, phonon density of states from given force constants (54 atoms): 3 s on 4 vCPUs (AMD EPYC).", "phonopy, phonon dispersion from given force constants (54 atoms): 3 s on 4 vCPUs (AMD EPYC).", "Together these used 194 vCPU-hours."]}}